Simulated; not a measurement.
{"film": "amorphous In–Si oxide (In:Si = 14:1)", "defect": "an oxygen vacancy", "series": "Oxygen vacancies in amorphous In–Si oxide (In:Si = 14:1), from site to site", "method": "Plane-wave PAW DFT in our DFT code, at the one k-point (¼, ¼, ¼) and at the film's own fixed lattice. r²SCAN found the structures, with the middle of a smooth cutoff at 330 eV in the searches and then at 540 eV. HSE06, DD-PBE0 and HISS are single points at those structures, at 510 eV. DD-PBE0 has 1/ε∞ = 0.252 of exact exchange, by the film's calculated ε∞, and HISS is a double range-separated hybrid. An even number of electrons was relaxed without spin, and then tested for a lower magnetic state in r²SCAN, but in the hybrids only at saddles with a narrow gap. \"HSE06, relaxed\" is no single point, but has each structure converged again in HSE06. At each charge DFT relaxed starting structures about the site, and for a full shell that stayed there a learned potential proposed more. The lowest form at the site was taken, which needn't be the lowest in the cell. Where hops were searched, it then settled, step by step, into any lower minimum that it reaches with its electrons kept, either over less than 0.2 eV or, if that minimum is no hop away, by a way no higher than its lowest hop. Values are for the settled form unless they say otherwise. A vacancy lies at that O site of the perfect film which is left over when all O are matched to those by the least movement, so it can move while trapped electrons stay on some of the same metals. An ionised one often settles at another site, and its main level then includes that move. Annealing, which wasn't done, would let an ionised one find lower sites and the glass close up further about it, and so raise its levels. Where no other start held two electrons, some moved metals or an O by 1 to 3 Å to make room for them, and how fast such a form arises is unknown. A formation energy has the Fermi level at the conduction edge, counts O from ½O₂ and H from ½H₂ at rest, and has Kumagai and Oba's correction for a charge's images. A level (q/q′) is the Fermi level at which those charges tie. Levels are counted from the same method's conduction edge in the perfect cell, with its atoms at rest, so a negative one is in the gap and a positive one in the band. That edge is at Γ, from a 2×2×2 mesh. Electrons that spread over more than a quarter of the atoms are the band's, and give no value. Atoms' shares and charges, lengths and harmonic wavenumbers are r²SCAN's. A free energy adds the ideal gas and three modes for each atom that comes or goes, and no other change in the film's vibrations or edges. To see whether the glass itself had relaxed, each full shell's form was undone, with any missing O put back in the best of up to 25 holes. A form one hop away wasn't, and may include such a gain. It's the end of one of the lowest few hops, and others may end lower. A metal counts as bonded to O and to H within 2.65 and 2.45 Å for In and 2.15 and 1.95 Å for Si. A bond to O is broken or made if it passes that by 0.15 Å on both sides. Coordinates are in Å from the O, the vacant site, the H or the middle of two H.", "film's_making": "The film is modelled by 6 cubic and periodic cells of 152 atoms, with no surface and no hydrogen of their own. They're fully oxidised (In at +3, Si at +4), so no cation dopes them, and they have no carriers. A learned potential cooled each from a melt, at 30 K/ps from 1,900 to 700 K, at no pressure. Its cations began mixed at random, and cells so small can't show whether they would separate. 1 more of this film's cells was dropped for beginning to crystallise. r²SCAN relaxed the cells to zero pressure, though a cube keeps a shear stress, mostly of 1 to 2 GPa, and aged them: it put a vacancy (neutral, and +2) or a proton at each O, or a hydride beside each metal atom, relaxed, undid that and relaxed again, and kept forms that were over 0.04 eV lower with no O–O or metal–metal bond. A wider search can still find lower ones. A sputtered or ALD film isn't made so, and its structure may differ.", "known_errors": "A random sample of defects was repeated, across some tens of amorphous oxides of In or Sn with various other cations. At the same structures, 34 r²SCAN levels differed in VASP by 0.03 eV, and 70 formation energies by 0.05 (root mean squares; 2 and 4% of the gap). From each method's conduction edge, 136 levels lay on average 0.53 eV higher in r²SCAN than in the RPA with G₀W₀'s edge, and 0.38 higher in HSE06 (20 and 14% of G₀W₀'s gap). DD-PBE0's and HISS's differed from the RPA's by 2 and 4% of it (root mean squares), though their gaps are 19 and 23% wider. None of those was a one-electron level, or that of a hydroxyl's own search. The following tests are of the same methods in amorphous In–Ga–Zn oxides, and not in this film. At 34 sites r²SCAN's search was repeated with twice the effort and another seed. Of their 60 forms, 49 kept their energy within 0.05 eV. Seven came out lower, by up to 0.4 eV (about 30% of r²SCAN's gap), and four higher, by up to 0.75. Forms in five compositions were relaxed again in cells eight times as large, in r²SCAN at the lower cutoff and with no new search. Some bare vacancies then gave their electrons to the band, and fell by 0.4 to 1.5 eV (30% of r²SCAN's gap or more), so the small cell can hold forms that a film wouldn't. They were all three neutral ones whose filled level lay within 0.3 eV of the conduction edge, three of 13 from there to 0.7, and seven of nine at +1 within 0.6, but none of 13 deeper forms. With electrons kept at the defect, 39 levels moved by 0.05 eV (root mean square; 4% of that gap), and 81 formation energies by 0.06, but 20 others, in which more than five atoms move over 0.5 Å, by 0.18 (15%). Where the ionised vacancy barely stays at its site, how far it settles depends on the search. ", "lab_check": "Nothing that this method gives for defects in this film has been checked against measurements. Against six measured amorphous oxides with Sn or Mg, HSE06's gaps were on average 31% too narrow, and HISS's and DD-PBE0's 12 and 15% off (root mean squares). What follows is of the same method in oxides of In, Ga and Zn alone. We found no measured thermodynamic level or formation energy of this defect in an amorphous film, so those and their trends with composition are unchecked. In crystalline ZnO, each method makes the vacancy deep, with no stable +1 charge, as is observed. Its filled level's depth there was 32% (1.0 eV) less than its absorption peak's energy in HSE06, which misses our bar of 0.8 eV, and 9 to 11% less in DD-PBE0 and HISS. With no bar set, 53 neutral vacancies' filled levels in amorphous InGaZnO₄ were compared with the mean optical depths of states in two sorts of transistor, which were put down to vacancies only by comparison with DFT. On average HSE06's were 17 and 31% too shallow, DD-PBE0's 36 and 13% too deep, and HISS's within 15%. HSE06's gap of amorphous InGaZnO₄ is 21% under measured ones, and DD-PBE0's and HISS's are 8 to 9% over.", "cell": {"atoms": "In56 Si4 O92", "side_Å": 12.58, "film's_density_g/cm³": 6.66}, "site": "cell 4, site 119 (In4), an O that was chosen at random, apart from its cell's others", "that_O_in_the_perfect_film": {"its_metals_(and_how_many_O_each_has)": "In at 2.09 Å (5 O), In at 2.15 Å (6 O), In at 2.20 Å (6 O), In at 2.30 Å (6 O)", "Bader_charge_e": -1.29, "electron's_potential_energy_over_the_mean_at_O_eV": -0.06, "atoms_within_3.5_Å_xyz": "O 0.00 0.00 0.00; In 0.79 -1.90 0.38; In -1.19 0.82 -1.59; In -0.25 0.62 2.09; In 1.92 1.19 -0.45; O 2.43 -1.04 -0.70; O 1.54 1.62 1.58; O 0.42 2.36 -1.45; O -2.46 1.57 -0.07; O -0.18 -1.78 2.34; O -2.00 -1.27 -2.32; O -2.20 0.33 2.58"}, "cell's_gap_eV": {"r²SCAN": 1.28, "HSE06": 2.23, "DD-PBE0": 2.94, "HISS": 3.17, "HSE06, relaxed": 2.29}, "calculated_static_permittivity_in_the_correction": 15.2, "charges": [{"charge": "+2", "starting_structures": "27, of which 1 went to another place or bonding", "has_settled_at_another_O_site": {"its_metals_(and_how_many_O_each_has)": "In at 2.11 Å (6 O), In at 2.11 Å (6 O), In at 2.14 Å (6 O), In at 2.39 Å (6 O)", "Bader_charge_e": -1.28, "electron's_potential_energy_over_the_mean_at_O_eV": 0.04}, "from_the_chosen_site_Å": 2.73, "film's_change": {"furthest_move": "O by 2.34 Å", "move_over_0.5_Å": "2 O", "bonds_broken": "2 In–O", "bonds_made": "3 In–O"}, "atoms_within_3.5_Å_xyz": "O 0.25 1.73 -0.97; In 0.45 -0.28 -2.12; In -1.92 -1.05 0.54; In 1.10 -0.07 2.05; O -1.26 -1.40 -1.37; O -0.61 -1.21 2.18; In -0.93 2.31 0.73; O -2.45 0.95 1.03; O 2.38 1.24 0.95; O 0.08 1.75 2.49; O 2.67 -1.42 0.87; O 2.59 -0.43 -1.82; O -1.17 0.72 -3.11; In 2.19 2.64 -0.68", "formation_energy_eV": {"r²SCAN": 2.71, "HSE06": 2.8, "DD-PBE0": 3.44, "HISS": 4.0, "HSE06, relaxed": 2.84}, "of_which_the_images'_correction_in_r²SCAN_eV": 0.4, "a_lower_form_one_hop_away": {"hop": "the vacancy moves", "barrier_in_r²SCAN_eV": 0.23, "formation_energy_eV": {"r²SCAN": 2.13, "HSE06": 2.17, "DD-PBE0": 2.81, "HISS": 3.26, "HSE06, relaxed": 2.22}}, "formation_energy_at_the_chosen_site,_before_it_settles_eV": {"r²SCAN": 2.88, "HSE06": 2.93, "DD-PBE0": 3.57, "HISS": 4.06, "HSE06, relaxed": 2.99}}, {"charge": "+1", "starting_structures": "5, of which 5 gave electrons to the conduction band", "no_form": "r²SCAN found none here, and the hybrids weren't tried."}, {"charge": "0", "starting_structures": "35, of which 4 gave electrons to the conduction band", "trapped_electrons": {"of_the_highest_filled_level": "In with 4 O has 19% (and gains 0.61 e), In with 5 O has 10% (and gains 0.28 e), In with 5 O has 5% (and gains 0.17 e)", "closest_of_those_metals": "In–In at 3.03 Å, against 3.21 in the perfect film"}, "film's_change": {"furthest_move": "O by 0.99 Å", "move_over_0.5_Å": "1 O", "bonds_broken": "2 In–O", "bonds_made": "2 In–O"}, "atoms_within_3.5_Å_xyz": "In 0.57 -1.61 0.27; In -1.18 0.67 -1.54; In -0.24 0.55 2.23; O 2.27 -0.65 -0.72; O 1.49 1.45 1.55; O 0.34 2.24 -1.39; In 2.14 1.61 -0.45; O -2.42 1.44 -0.02; O -0.21 -1.77 2.39; O -2.02 -1.34 -2.31; O -2.21 0.30 2.61; O -0.16 -3.47 -0.32", "trapped_electrons'_Kohn–Sham_level_eV": {"r²SCAN": -0.12, "HSE06": -0.47, "DD-PBE0": -1.09, "HISS": -0.8, "HSE06, relaxed": -1.0}, "formation_energy_eV": {"r²SCAN": 3.49, "HSE06": 3.32, "DD-PBE0": 3.37, "HISS": 3.9, "HSE06, relaxed": 3.3}}], "level_(+2/0)_from_the_conduction_edge_eV": {"r²SCAN": 0.39, "HSE06": 0.26, "DD-PBE0": -0.04, "HISS": -0.05, "HSE06, relaxed": 0.23}, "that_level_with_the_lower_forms_one_hop_away_eV": {"r²SCAN": 0.68, "HSE06": 0.58, "DD-PBE0": 0.28, "HISS": 0.32, "HSE06, relaxed": 0.54}, "stable_charge_at_the_conduction_edge,_before_any_hop": {"r²SCAN": "+2", "HSE06": "+2", "DD-PBE0": "0", "HISS": "0", "HSE06, relaxed": "+2"}, "those_methods_agree_on_it": false, "levels_with_every_charge_at_the_chosen_site_eV": {"(+2/0)": {"r²SCAN": 0.31, "HSE06": 0.2, "DD-PBE0": -0.1, "HISS": -0.08, "HSE06, relaxed": 0.15}}, "repeats": [{"method": "r²SCAN in VASP 6.6.1, with its usual PAW potentials (In_d, Si, O and H), at 600 eV and at the same k-point and structures. Where a filled level lies within 0.5 eV of the conduction edge, the lower of a singlet and a triplet is taken. A charged cell's PBEsol start warns of BRMIX, as it begins from neutral atoms. The gases, the alignment, the gap and the edge are VASP's own, the last two from a run at Γ alone.", "cell's_gap_eV": 1.26, "formation_energy_by_charge_eV": {"+2": 2.79, "0": 3.52}, "level_(+2/0)_from_the_conduction_edge_eV": 0.36}], "notes": ["At charge 0, in r²SCAN, the highest filled level lies over the conduction edge or within 0.3 eV of it, so in a larger cell the band may take its electrons.", "At charge 0, r²SCAN's search found a way under 0.2 eV high on which it gives electrons to the conduction band.", "In DD-PBE0 and HISS, the other charge is the stable one after that hop."], "note_on_the_runs": "A run of rough relaxations has up to four, with the time of all and the steps of the longest.", "run_times": ["rough r²SCAN relaxations of a search, in our DFT code, 31 runs (151 to 152 atoms): 57 to 1,547 s each on 4 vCPUs (AMD EPYC, Intel Xeon).", "relaxations with a learned potential, and not DFT, 2 runs (151 atoms): 6 to 9 s each on one shared H100.", "r²SCAN relaxation and single point, in our DFT code, 4 runs (151 to 152 atoms): 203 to 409 s each on 8 vCPUs (Intel Xeon).", "single points in HSE06, DD-PBE0, HISS, with the search for lower states, in our DFT code, 4 runs (151 to 152 atoms): 36 to 52 s each on one H100.", "HSE06 relaxation and single point, in our DFT code, 4 runs (151 to 152 atoms): 18 to 26 s each on one H100.", "the molecule O₂ in each method, in our DFT code (2 atoms): 72 s on one H200.", "r²SCAN force constants by finite differences, in our DFT code (152 atoms): 130 s on 8 vCPUs (AMD EPYC).", "single points in r²SCAN, HSE06, DD-PBE0, HISS, with the search for lower states, in our DFT code (152 atoms): 101 s on one H100.", "single points in HSE06, with the search for lower states, in our DFT code (152 atoms): 33 s on one H100."]}